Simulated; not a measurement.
{"conductor": "Rh (fcc)", "boundary": "Σ43 (335)[1-10] symmetric tilt boundary", "disorientation_deg": 60.8, "series": ["The resistance of grain boundaries in Rh (fcc): symmetric tilt about [1-10]", "The resistance of the Σ43 (335)[1-10] symmetric tilt boundary in cubic conductors"], "method": "Landauer transmission at zero bias between two semi-infinite perfect crystals, from plane-wave PAW DFT in our DFT code, in r²SCAN, PBEsol and LAK (the meta-GGA of Lebeda, Aschebrock and Kümmel), all on one structure. The junction's potential comes from a slab of 92 atoms, with about 15 Å or more of each crystal, k-points that span 38 Å or more, a Gaussian smearing of 0.1 eV and no search for lower electronic states. The program then solved that slab again with Fermi–Dirac occupations at 300 K, on k-points that it chose for an error of 1% in the resistance (345 inequivalent ones in r²SCAN, where the table of runs counts the first run's). Each crystal's potential comes from a bulk run of its own. The plane waves fade out smoothly around 450 eV in r²SCAN, 360 eV in PBEsol and 570 eV in LAK. The conductance per area, G, is averaged over the electrons' energies at 300 K, with the atoms at rest, and is summed over 390 inequivalent k-points in r²SCAN, which the program refined. With G₁ and G₂ the perfect crystals' ballistic conductances, the specific resistance is 1/G − (1/G₁ + 1/G₂)/2, a formula that takes the arriving electrons' directions to be randomised. 1 fΩ m² is 10⁻¹⁵ Ω m².", "structure_found_by": "The clean boundary is flat, ordered and at 0 K. 10,895 trials on interatomic potentials, ranked by the learned potential PET-MAD, proposed its forms. r²SCAN relaxed the best in a periodic bicrystal, whose boundaries are about 12 Å apart, and this is the lowest that ended soundly, or the simplest that ties with it. It was then set between two perfect crystals at r²SCAN's lattice, which were held at the offset of that bicrystal's grains, and r²SCAN relaxed the 23 Å between them again, in a slab with about 7 Å or more of each.", "tests": "On 15 ordered grain boundaries in 11 conductors, 25 Å of each crystal in the slab changed the resistance by at most 0.5%. Relaxing a region about 10 Å thicker around each of those boundaries changed its resistance by at most 2%. As a second code, SIESTA with TBtrans repeated 200 of our smaller ordered boundaries in PBEsol, on the same structures and by the same formula. Of those, 95 had a guest, and 183 were drawn at random. It gave no result on 2 more. Our DFT code's whole resistance differed from SIESTA's by a median 1.3%, and by at most 20%.", "lab_check": "This method missed its lab check. As a share of what measured polycrystals show for each boundary crossed, which is itself uncertain by up to twofold, the median resistance of clean coincidence boundaries was about 90% in Al, 20% in Cu and 20% in Ni. Against less certain measurements it was about 50% in Au and 80% in Mo. Aluminium's coherent twin resisted 9 times as much as in its one measurement, in each of two programs. Earlier studies by this method missed too, as real boundaries in bulk metals resisted more than the calculated ones.", "doubts": ["Some of these results are doubtful; see the notes after them."], "results": {"r²SCAN": {"specific_resistance_fOhm_m2": 0.413, "conductance_per_fOhm_m2": 1.172, "perfect_crystal's_ballistic_conductance_per_fOhm_m2": 2.27, "percent_of_channels_reflected": 48.4, "program's_estimate_of_the_k_sum's_error_in_the_conductance_percent": 0.9}, "PBEsol": {"specific_resistance_fOhm_m2": 0.424, "conductance_per_fOhm_m2": 1.155, "perfect_crystal's_ballistic_conductance_per_fOhm_m2": 2.26, "percent_of_channels_reflected": 48.9, "program's_estimate_of_the_k_sum's_error_in_the_conductance_percent": 0.8}, "LAK": {"specific_resistance_fOhm_m2": 0.396, "conductance_per_fOhm_m2": 1.202, "perfect_crystal's_ballistic_conductance_per_fOhm_m2": 2.3, "percent_of_channels_reflected": 47.6, "program's_estimate_of_the_k_sum's_error_in_the_conductance_percent": 0.9}}, "range_across_methods_as_percent_of_their_mean": 6.8, "resistivity_that_one_such_boundary_across_a_line_every_10_nm_would_add_uOhm_cm": {"r²SCAN": 4.13, "PBEsol": 4.24, "LAK": 3.96}, "copper_calculated_likewise": {"boundary": "Σ43 (335)[1-10] symmetric tilt boundary", "specific_resistance_fOhm_m2": {"r²SCAN": 0.14, "PBEsol": 0.139, "LAK": 0.145}, "this_boundary's_over_that": {"r²SCAN": 2.9, "PBEsol": 3.1, "LAK": 2.7}}, "the_boundary": {"about": "In r²SCAN, for the clean boundary in the periodic bicrystal. A bond joins atoms within 3.24 Å. An atom is disturbed if its neighbours lie, as a root mean square, over a tenth of the shortest bond from their places in either grain. The grains are distorted even in their middles, so the bicrystal's two boundaries interact. ", "lattice_constants_A": [3.801, 3.801, 3.801], "energy_J_m2": 1.221, "excess_volume_A3_per_A2": 0.2, "repeat's_area_A2": 23.7, "the_boundary's_plane_is": "no mirror or glide plane", "disturbed_atoms_per_nm2": 38.0, "net_bonds_missing_per_nm2": 16.9, "shortest_distances_A": {"bicrystal": {"Rh–Rh": 2.55}, "bulk": {"Rh–Rh": 2.69}}}, "its_electrons": {"method": "r²SCAN", "percent_reflected_at_0.15_eV_below_the_Fermi_level_at_it_and_0.15_eV_above": [50, 49, 47], "least_and_most_Bader_charge_e": {"between_the_crystals": {"Rh": [-0.04, 0.02]}, "in_the_lower_crystal": {"Rh": 0.0}}}, "structure": {"repeat_in_the_plane_A": [[2.6874, 0.0, 0.0], [-1.3437, 8.8114, 0.0]], "lower_crystal": {"fills_the_heights_below_A": -0.09, "vectors_A": [[-2.6874, 0.0, 0.0], [-1.3437, -8.8114, 0.0], [-1.3437, -2.2541, 0.5796]], "atoms_A": [["Rh", -0.672, 6.113, 5.995]]}, "atoms_between_A": [["Rh", 0.672, 2.217, 0.211], ["Rh", 0.672, 8.774, 0.78], ["Rh", -0.672, 6.519, 1.355], ["Rh", 0.672, 4.26, 1.939], ["Rh", 2.016, 2.004, 2.532], ["Rh", -0.672, 8.563, 3.097], ["Rh", 0.672, 6.31, 3.666], ["Rh", 2.016, 4.054, 4.26], ["Rh", 0.672, 1.8, 4.862], ["Rh", 0.672, 8.362, 5.411], ["Rh", -0.672, 6.104, 5.978], ["Rh", 0.672, 3.848, 6.575], ["Rh", 2.016, 1.593, 7.187], ["Rh", -0.672, 8.161, 7.719], ["Rh", 0.672, 5.904, 8.267], ["Rh", 2.016, 3.623, 8.902], ["Rh", 0.672, 1.414, 9.548], ["Rh", 0.672, 8.01, 10.021], ["Rh", -0.672, 5.658, 10.528], ["Rh", 0.672, 3.486, 11.214], ["Rh", 0.672, 0.375, 12.111], ["Rh", 0.672, 6.917, 12.322], ["Rh", 2.016, 2.382, 13.16], ["Rh", 0.672, 4.628, 13.678], ["Rh", -0.672, 6.796, 14.475], ["Rh", 2.016, 0.276, 14.725], ["Rh", 0.672, 2.506, 15.458], ["Rh", -0.672, 4.745, 16.058], ["Rh", 0.672, 7.025, 16.701], ["Rh", 0.672, 0.454, 17.152], ["Rh", 2.016, 2.699, 17.764], ["Rh", 0.672, 4.952, 18.371], ["Rh", -0.672, 7.214, 18.977], ["Rh", 2.016, 0.647, 19.497], ["Rh", 0.672, 2.897, 20.089], ["Rh", -0.672, 5.151, 20.683], ["Rh", 0.672, 7.411, 21.276], ["Rh", 0.672, 0.855, 21.829], ["Rh", 2.016, 3.107, 22.411], ["Rh", 0.672, 5.361, 22.996]], "upper_crystal": {"fills_the_heights_above_A": 23.289, "vectors_A": [[2.6874, 0.0, 0.0], [1.3437, 8.8114, 0.0], [1.3437, 2.2541, 0.5796]], "atoms_A": [["Rh", 2.016, 2.699, 17.783]]}}, "notes_on_the_results": {"doubts": ["Few or none of the search's random starts led straight to this form, so a lower one may well exist."]}, "run_times": ["r²SCAN relaxation between two leads, in our DFT code (64 atoms): 11 s on one H200.", "r²SCAN transmission in our DFT code (92 atoms): 271 s on one H200.", "PBEsol transmission in our DFT code (92 atoms): 201 s on one H200.", "LAK transmission in our DFT code (92 atoms): 375 s on one H200."]}